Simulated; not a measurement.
{"formula": "CoRhPt2", "space_group": "Cmmm", "property": "magnetocrystalline anisotropy and orbital moments", "method": {"name": "r²SCAN with spin–orbit coupling, in the projected form, by second variation, summed by tetrahedra", "program": "dft", "known_error": "On 20 ferromagnetic metals in our tests, given their measured structures and orders, it had the measured easy direction for 16 and the anisotropy constant within a factor of two for 10, but another order can reverse its sign. r²SCAN has no unique form for spins that can tilt. On 60 random magnets with small cells, in the DFT code but with smearing, older PAW data and coarser k-meshes, the spin–orbit part in its multicollinear form, which we trust less, differed from the projected form's by a median of 21%, and had the other sign for 6. In the projected form, second variation came within 10% of self-consistent runs for 56 of the 58 of those that had both."}, "notes": ["The anisotropy field is 2K/M, the magnetic hardness is √(K/μ₀M²), and the bound on the energy product is for a coercivity as large as that field.", "With so heavy an element, second variation can be a third off a self-consistent result.", "The anisotropy is for 0 K, and includes the dipolar energy. We haven't tested the orbital moments against measurements.", "The remaining notes are on the crystal's structure and ground state.", "r²SCAN puts the magnetic metals Cr, Fe and Co too low in energy beside many of their compounds, so one that has been made can seem unstable, most of all where that element is among its competing phases.", "r²SCAN can give a metal moments that are too large, or that the real one lacks, and can choose the wrong order."], "structure": {"cell": {"a": 5.388, "b": 7.7, "c": 2.705}, "sites": [["Co", "2a", 0, 0, 0], ["Rh", "2b", 0.5, 0, 0], ["Pt", "4f", 0.25, 0.25, 0.5]], "relaxed_in": "r²SCAN", "starting_structure": "a calculated one from the Alexandria database"}, "values": {"anisotropy_constant_MJ_per_m3": 1.01, "anisotropy_energy_meV_per_magnetic_atom": 0.35, "easy_axis": "b", "hard_axis": "c", "direction_is_clear_of_the_k_point_error": true, "anisotropy_field_T": 3.8, "magnetic_hardness_parameter": 1.7, "bound_on_the_energy_product_kJ_per_m3": 87, "spin_magnetisation_T": 0.66, "orbital_moments_μB": {"spins along b": {"Co": 0.101, "Rh": 0.037, "Pt": 0.057}, "spins along a": {"Co": 0.064, "Rh": 0.038, "Pt": 0.053}}}, "ground_state": {"method": "r²SCAN", "program": "dft", "energy_above_hull_meV_per_atom": 8, "magnetic_order": "ferromagnetic"}, "notes_on_the_results": {"notes": ["Spin–orbit coupling is added to the collinear state by second variation. In r²SCAN the spin moments within atomic spheres are Co 2.25, Rh 0.47, Pt 0.30 μB. The magnetic atoms are taken to be those of Co.", "The easiest direction is b. Spins along a cost 0.353 meV per magnetic atom more, and along c, the hardest, 0.472. The barrier between the first two is K = 1.01 MJ/m³, to within about 0.33 from the k-points and how they are summed.", "In meV per magnetic atom, the energy along a less that along b is made of +0.364 from spin–orbit coupling in second variation with smearing, −0.008 from removing the smearing and −0.003 from the dipolar fields between the atoms (without a sample's shape). Half the change in each element's spin–orbit energy is Co +0.428, Rh −0.068, Pt +0.231. That splits what two elements cause together equally between them, and would add up to the first part if second order were exact. Here the shares add up to +0.591, which is far from it, so they are at best a rough guide to which element causes the anisotropy.", "Orbital moments are means over a site's atoms, projected on orthogonalised (Löwdin) atomic orbitals, in second variation, and positive where parallel to the atom's spin.", "The dipolar part is summed over the spin density of the run without spin–orbit coupling. It leaves out each atom's field on itself, taking an atom to be all the points that lie nearest to it.", "In its projected form, r²SCAN sees the spin density only along the direction that is being tested, so a tilt of the spins away from that direction has no exchange field.", "By the DFT code's own check, the state without spin–orbit coupling may be unstable. No lower one was sought, and it could have another anisotropy.", "The finest k-mesh has 18,522 points. The directions' energies are summed on it by tetrahedra, which have no smearing but converge more slowly with the k-mesh. The density, the spin and orbital moments and the elements' shares have a Gaussian smearing of 0.1 eV. The PAW data and the cutoff, of 627 eV, are the defaults of the DFT code."]}, "run_times": {"this_property": ["r²SCAN single point (4 atoms, 686 k-points, spin-polarised): 25 s on 4 vCPUs (Intel Xeon).", "NumPy and SciPy, dipolar sum over the spin density: 2 s on 4 vCPUs (Intel Xeon).", "r²SCAN single point with force-theorem magnetic anisotropy, continued from the converged state, 2 runs (4 atoms, 686 k-points, spin-polarised): 3.0 min (5,488-point k-mesh for the non-self-consistent bands) and 6.3 min (18,522-point k-mesh for the non-self-consistent bands) on 4 vCPUs (Intel Xeon).", "Together these used 39 vCPU-minutes."]}}